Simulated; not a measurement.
{"formula": "CsHg2MnI8", "space_group": "P-1", "property": "magnetic ground state among collinear orders", "method": {"name": "r²SCAN+U+rVV10 (U = 1.7 eV on Mn)", "program": "dft", "known_error": "On oxides and halides with a U in our tests, it told rightly whether a magnet has a net moment or is an antiferromagnet in 158 of 184, missed measured ordered moments by 0.3 μB on average, and gave an order to 10 of 11 that really have none. Its competing phases and elements may have used any of our builds. Put on one zero, their energies agreed within 0.13 meV per atom in nine of ten, but about one magnetic run in fifty ended in another state."}, "notes": ["The moments are spins alone, and a site's is that within a sphere whose radius is about 0.4 of its atom's shortest bond.", "A label such as I3 counts that element's sites, in the structure's order.", "The values with spin–orbit coupling rest on a further run, with no atom moved and the spins started along c. All the others leave it out.", "The polarisation is averaged over about 0.1 eV.", "Moments that are too large can reverse the polarisation's sign, as they do in iron.", "The crystal's structure is within 0.1 Å of space group C2/m."], "caution": "Some of these results are doubtful; see the notes after them.", "values": {"magnetic_order": "ferromagnetic", "kind_of_order_is_decided_in_this_method": false, "net_moment_μB_per_formula_unit": 4.05, "magnetisation_T": 0.096, "site_moments_μB": {"Mn": 4.44, "I3": -0.07, "I2": -0.05, "I1": -0.07}, "spin_polarisation_at_fermi_level_percent": 82, "with_spin_orbit": {"sizes_of_spin_moments_μB": {"Mn": 4.46}, "net_spin_moment_μB_per_formula_unit": 4.26}, "without_it_on_the_same_k_points": {"sizes_of_spin_moments_μB": {"Mn": 4.44}, "net_spin_moment_μB_per_formula_unit": 4.12}, "list_of_orders": [{"order": "parallel spins", "energy_meV_per_magnetic_atom": 0}, {"order": "spins opposed in none of the Mn–Mn pairs at 7.24 Å and half at 10.42 Å", "energy_meV_per_magnetic_atom": 4.7}, {"order": "spins opposed in none of the Mn–Mn pairs at 7.24 Å and all at 10.42 Å", "energy_meV_per_magnetic_atom": 6.5}, {"order": "spins opposed in all of the Mn–Mn pairs at 7.24 Å and none at 10.42 Å", "energy_meV_per_magnetic_atom": 8.4}]}, "structure": {"cell": {"a": 7.239, "b": 7.245, "c": 10.423, "alpha": 80.48, "beta": 80.77, "gamma": 65.95}, "sites": [["Cs", "1a", 0, 0, 0], ["Hg", "2i", 0.3674, 0.3693, 0.2987], ["Mn", "1b", 0, 0, 0.5], ["I", "2i", 0.1996, 0.7037, 0.6998], ["I", "2i", 0.2269, 0.226, 0.5395], ["I", "2i", 0.2971, 0.7991, 0.3006], ["I", "2i", 0.3258, 0.3242, 0.0529]], "relaxed_in": "r²SCAN+U+rVV10 (U = 1.7 eV on Mn)", "starting_structure": "a calculated one from the Alexandria database"}, "ground_state": {"method": "r²SCAN+U+rVV10", "program": "dft", "energy_above_hull_meV_per_atom": 76}, "notes_on_the_results": {"notes": ["By their coarse meshes of k-points, the list's energies can be several meV off.", "The magnetic order is undecided, since the lowest states are too close to rank with confidence. One of them has opposed spins and no net moment, and the values are for another.", "This is the lowest state found from 13 collinear starts. The list's distances and energies, per Mn, are from rougher runs with fewer k-points, on the structure relaxed from parallel spins. With the two compared states relaxed and with the full k-points, the best other state (spins opposed in none of the pairs at 7.24 Å and all at 10.42 Å) lies 1.5 meV per Mn higher. The list leaves out further states, from +13.2 up.", "The electrons with a U may settle in several states, and this is the lowest that a search found in this cell.", "The ground state's Fermi level lies about 0.3 eV below a gap of about 1.6 eV, with 1 hole between them for every 12 atoms. The minority spin has a gap of 1.92 eV, with the Fermi level within 0.05 eV of its lower edge.", "The crystal comes out as a metal with its U, which suits insulators: a U favours moments, and an order of charges or orbitals that would open a gap can be missed."]}}